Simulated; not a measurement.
{"formula": "Sr2CoWO6", "space_group": "P2_1/c", "property": "electric field gradients and quadrupole couplings", "method": {"name": "r²SCAN+U (U = 2.3 eV on Co and 3 eV on W)", "program": "dft", "known_error": "In our tests on 74 crystals, none a known magnet or with a U, 83 quadrupole couplings lay typically 10% from the measured ones, but small ones can be far off, and in four salts with nearly degenerate d orbitals Fe's Mössbauer splittings were mostly 1.6 to 3 times too large."}, "notes": ["The gradients are for atoms at rest. Vzz is the tensor's principal value of largest size. A coupling is the size of eQVzz/h, for the isotope's tabulated quadrupole moment Q (Stone, IAEA, INDC(NDS)-0833, 2021). A site's number counts its element's sites in the structure's order.", "Spin–orbit coupling is left out, which can move the gradients at and beside W. In our tests it moved some heavy elements' by next to nothing, and Bi's in Bi₂Se₃ by over half.", "We haven't compared a gradient at W with measurement, so the known error doesn't cover it.", "The gradients are those of the magnetic state, whose order, uneven filling of the orbitals or slight distortion can give a site a gradient or an asymmetry that the structure's symmetry forbids. Where it makes a site's atoms differ, the largest is given. An NQR line leaves out the hyperfine field of that order, which would split it.", "The remaining notes are on the crystal's structure and ground state.", "In our tests on oxides, the gap in r²SCAN with a U missed measured ones by 0.5 eV on average, and was about as often too wide as too narrow.", "r²SCAN+U can choose the wrong magnetic order, or give one to a crystal that really has none."], "caution": "The crystal's structure or ground state is in some doubt; see the notes after the results.", "structure": {"cell": {"a": 5.621, "b": 5.612, "c": 9.709, "beta": 125.27}, "sites": [["Sr", "4e", 0.253, 0.0198, 0.7499], ["Co", "2a", 0, 0, 0], ["W", "2d", 0.5, 0, 0.5], ["O", "4e", 0.208, 0.0077, 0.2609], ["O", "4e", 0.2647, 0.7164, 0.0267], ["O", "4e", 0.3145, 0.2364, 0.0285]], "relaxed_in": "r²SCAN+U (U = 2.3 eV on Co and 3 eV on W)", "starting_structure": "a measured one from the Crystallography Open Database"}, "values": {"sites": {"Sr": {"Vzz_1e21_V_per_m2": -3.3, "asymmetry": 0.62, "isotope": "87Sr", "quadrupole_coupling_size_MHz": 24.4, "highest_NQR_line_MHz": 3.93}, "Co": {"Vzz_1e21_V_per_m2": 10.2, "asymmetry": 0.07, "Vzz_axis": "at 54° to its shortest bond (to O)", "isotope": "59Co", "quadrupole_coupling_size_MHz": 103, "highest_NQR_line_MHz": 22.2}, "W": {"Vzz_1e21_V_per_m2": 1.44, "asymmetry": 0.57}, "O1": {"Vzz_1e21_V_per_m2": 2.69, "asymmetry": 0.4, "isotope": "17O", "quadrupole_coupling_size_MHz": 1.66, "highest_NQR_line_MHz": 0.485}, "O2": {"Vzz_1e21_V_per_m2": 2.64, "asymmetry": 0.16, "isotope": "17O", "quadrupole_coupling_size_MHz": 1.63, "highest_NQR_line_MHz": 0.487}, "O3": {"Vzz_1e21_V_per_m2": 2.64, "asymmetry": 0.18, "isotope": "17O", "quadrupole_coupling_size_MHz": 1.63, "highest_NQR_line_MHz": 0.487}}}, "ground_state": {"method": "r²SCAN+U", "program": "dft", "energy_above_hull_meV_per_atom": 0, "magnetic_order": "antiferromagnetic"}, "notes_on_the_results": {"notes": ["Among the atoms of Co, Vzz lies along 2 different directions.", "By Löwdin's projections, Co's d orbitals hold 7.20 electrons, and dxy + dx²−y² − (dxz + dyz)/2 − dz² is +0.38, with z along the axis of Vzz. These counts move charge from anions to cations, so they compare only between sites with like neighbours, and to about 0.03 electron. A positive imbalance makes Vzz more positive, but uneven p orbitals, which aren't counted, often outweigh it.", "The remaining notes are on the crystal's structure and ground state.", "The electrons with a U may settle in several states, and this is the lowest that a search found in this cell."]}, "run_times": {"this_property": ["r²SCAN+U single point with electric field gradients (40 atoms, 80 k-points, spin-polarised): 48 s on 16 vCPUs (AMD EPYC).", "r²SCAN+U single point (40 atoms, 80 k-points, spin-polarised): 55 s on 16 vCPUs (AMD EPYC).", "Together these used 27 vCPU-minutes."]}}